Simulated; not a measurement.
{"formula": "La3AlO6", "space_group": "Cmc2_1", "property": "dielectric response", "method": {"name": "r²SCAN perturbation theory, at 0 K", "program": "dft", "known_error": "In our tests against measurements, in r²SCAN, electronic permittivities of main-group and closed-shell compounds were typically 4% too high (65 crystals), and static ones under 20 were 4% off (85, mostly measured at room temperature)."}, "notes": ["The indices and the reflectance, at normal incidence, hold well below the gap and above the vibrations, and the polarisability is by Clausius and Mossotti's relation. A single permittivity is a mean over directions, and the single index and the reflectance follow from the mean electronic permittivity. The principal indices are listed lowest first, and the birefringence is their spread.", "Tensors have x along a and y in the plane of a and b, and a Born tensor is that of the atom at its site's listed position, with a row for each direction of the field. An element's sites are numbered in the structure's order.", "The listed frequencies are harmonic, at Γ and transverse, with each degenerate set given once. Stability away from Γ wasn't calculated.", "The static permittivity is for a cell that keeps its shape, so it leaves out any part from a piezoelectric strain.", "The remaining notes are on the crystal's structure and ground state.", "The gap in r²SCAN is typically 20 to 30% too narrow, by our tests."], "values": {"static_permittivity": 17.2, "electronic_permittivity": 3.89, "ionic_permittivity": 13.4, "refractive_index": 1.97, "principal_refractive_indices": [1.963, 1.976, 1.981], "birefringence": 0.018, "reflectance_below_the_gap": 0.107, "electronic_polarisability_Å3_per_formula_unit": 18.2, "static_permittivity_tensor": [[18.8, 0, 0], [0, 16.9, 0], [0, 0, 16.1]], "electronic_permittivity_tensor": [[3.92, 0, 0], [0, 3.85, 0], [0, 0, 3.9]], "born_charges_e": [{"site": "La1", "mean": 3.97, "tensor": [[3.93, 0, 0], [0, 3.94, -0.18], [0, -0.22, 4.05]]}, {"site": "La2", "mean": 4.07, "tensor": [[4.18, 0.4, 0.15], [0.4, 4.04, -0.06], [0.22, -0.04, 4.0]]}, {"site": "Al", "mean": 2.51, "tensor": [[2.3, 0, 0], [0, 2.44, -0.07], [0, 0.01, 2.8]]}, {"site": "O1", "mean": -2.33, "tensor": [[-2.14, 0, 0], [0, -2.21, 0.02], [0, -0.04, -2.65]]}, {"site": "O2", "mean": -2.27, "tensor": [[-2.3, 0, 0], [0, -2.43, 0.18], [0, 0.24, -2.07]]}, {"site": "O3", "mean": -2.35, "tensor": [[-2.28, 0.26, 0.13], [0.28, -2.57, -0.31], [0.21, -0.33, -2.2]]}, {"site": "O4", "mean": -2.66, "tensor": [[-2.79, -0.08, -0.16], [-0.08, -2.34, -0.2], [-0.17, -0.14, -2.86]]}], "infrared_active_frequencies_cm-1": [94, 104, 106, 110, 125, 130, 143, 158, 161, 172, 187, 189, 200, 205, 225, 226, 244, 252, 265, 270, 276, 286, 297, 308, 315, 334, 350, 360, 372, 375, 383, 445, 446, 499, 503, 519, 555, 642, 649, 651, 662, 671, 701, 717], "permittivity_that_each_adds": [0.17, 0.0, 0.31, 0.02, 0.02, 0.02, 0.0, 2.74, 1.38, 0.45, 0.66, 0.3, 1.87, 0.02, 0.47, 0.52, 0.35, 0.05, 0.02, 0.0, 0.78, 0.14, 0.2, 0.39, 0.16, 0.36, 0.37, 0.15, 0.48, 0.35, 0.0, 0.11, 0.01, 0.0, 0.0, 0.0, 0.0, 0.16, 0.03, 0.07, 0.09, 0.02, 0.11, 0.0], "other_optical_frequencies_cm-1": [66, 112, 131, 148, 174, 203, 248, 303, 316, 357, 422, 506, 676], "highest_polar_longitudinal_frequency_cm-1": 758}, "structure": {"cell": {"a": 9.367, "b": 11.782, "c": 5.637}, "sites": [["La", "4a", 0, 0.1062, 0], ["La", "8b", 0.1929, 0.3924, 0.0357], ["Al", "4a", 0, 0.307, 0.5763], ["O", "4a", 0, 0.2875, 0.2642], ["O", "4a", 0, 0.4487, 0.6876], ["O", "8b", 0.147, 0.2418, 0.726], ["O", "8b", 0.159, 0.0107, 0.2715]], "relaxed_in": "r²SCAN", "starting_structure": "a calculated one from the Materials Project"}, "ground_state": {"method": "r²SCAN", "program": "dft", "energy_above_hull_meV_per_atom": 23, "magnetic_order": "none"}, "notes_on_the_results": {"notes": ["Of the 13.4 that the ions add to the mean permittivity, 2.74 comes from the vibration at 158 cm⁻¹ (kinetic energy 49% O, 34% La and 17% Al), 1.87 from that at 200 cm⁻¹ (51% La, 34% O and 15% Al) and 1.38 from that at 161 cm⁻¹ (80% O and 13% La). The lowest vibration that adds 0.1 or more is at 94 cm⁻¹ (97% La), and adds 0.17. The polar vibrations' mean frequency, weighted by what each adds and taken over inverse squares, is 191 cm⁻¹.", "The lowest optical vibration's kinetic energy is 91% La, and the highest one's 59% O and 40% Al."]}, "run_times": {"this_property": ["r²SCAN DFPT Γ-point phonons, permittivity and Born charges with their ground state (20 atoms, 32 k-points, further k-points of its own for the field's response): 48 s on 16 vCPUs (AMD EPYC)."]}}